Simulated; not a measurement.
{"what": "The least recoil energy that knocks N off a surface, as in sputtering and in the ion step of plasma atomic layer etching", "surface": "bare Ru(0001), then modified (added N: 1 in the cell, or 1.3 per nm²)", "kick": "It's given to the N atom, along the outward normal.", "series": "Other records change the material, its ending, the modifier, its coverage, the kicked atoms or the angle.", "method": "Born–Oppenheimer molecular dynamics in plane-wave PAW DFT, with r²SCAN in VASP, a cutoff of 400 eV and no dipole correction. It has a shifted 2×2 mesh, Gaussian smearing of 0.2 eV, whose free energy it follows, and the PAW files N and Ru.", "search": "The kicked atoms are given one common velocity, and the rest start still, at 0 K. Velocity Verlet moves them on VASP's forces, with no thermostat and a time step that keeps each move under about 0.1 Å. As bonds stretch, the electrons are solved again from spin-polarised starts, and a lower state is taken. A trial near the threshold then goes back to about where that state became the lower. The energy that it still gains is added to the outward motion of the kicked atoms and their ligands. A trial ends once the leading atom has turned back, or has come clear, with whatever it carries, by 2.5 Å more than the covalent radii's sum and at least 4 Å, or by 0.8 Å less once it's over the whole slab and pulled by under 0.2 eV/Å. One that does neither in 1.6 ps or 700 steps, or that nears the slab's next image, counts as not leaving. One that is clear counts as leaving if it has energy to spare. That is its kinetic energy along the normal, less the binding that remains and the numerical drift of the total energy, of which a hot molecule, or one with atoms that weren't kicked, is charged only its rise's share. The binding comes from the slab and the fragment calculated apart, each neutral and as it stands. Kicks are tried until one that takes it off and one that doesn't lie within 6%. That assumes that a stronger kick never does less, which can fail where the atom runs into others or can take them with it. Where that seemed likely, a weaker kick was tried too.", "limits": "This is one site and one direction, and counts only the first flight. What leaves is taken to be neutral, and the electrons stay in their lowest state that was found. Their total spin is free to change, which a real flight may be too quick for, and would then cost more. There are no vibrations, which would spread the threshold, and no spin–orbit coupling, which would lower it for a heavy open-shell atom. It isn't the ion energy at which sputtering begins, since an ion passes on only part of its energy, and that has to be turned outwards.", "check_against_measurements": "Three thresholds in r²SCAN were checked against electron-beam damage. A threshold's largest part is the energy to free an atom, which was checked by 24 elements' cohesive energies, without zero-point or spin–orbit terms. In r²SCAN those are a mean of 0.36 eV (6%) off, and the differences between elements 0.51 eV (25%), of which 94% have the right sign. The three thresholds meet the marks that were set beforehand, but those differences miss theirs, of 20%, so a comparison between elemental solids is rough. Its bonds to other elements weren't checked.", "slab": "Ru₆₀N, over 76 Å². The slab was cut from the bulk crystal, with 5 atomic layers. The lowest 2 are held at the bulk's places. The modified layer is the lowest, in r²SCAN+rVV10 in our DFT code, of those that learned potentials proposed after 6,700 trial structures. A plasma leaves a layer that is less ordered, and often thicker. Its lattice is r²SCAN+rVV10's, from our DFT code. Its free atoms were relaxed in r²SCAN in VASP, to a largest force of 0.03 eV/Å.", "threshold_in_r²SCAN": {"eV": 6.41, "between_eV": [6.24, 6.583], "found": "as the middle of those two kicks, to within 2.7%", "the_N_leaves_just_above_it_as": "N", "ratio_to_the_frozen_removal_energy": 1.03}, "the_kicked_atoms": {"about": "In r²SCAN, before the kick. Bonds are judged by distance, up to 1.25 times the covalent radii's sum, but none is counted between a compound's cations, and only one for an H on a non-metal. Bader's charges scatter by about 0.1 e between like atoms.", "kicked_mass_Da": 14.0, "depth_of_the_N_under_the_highest_atom_Å": 0.0, "bonds_to_the_rest_Å": {"N–Ru": [1.92, 1.92, 1.93]}, "Bader_charges_e": {"the_kicked_N": -0.84, "mean_of_the_atoms_that_hold_it": {"Ru": 0.22}}}, "frozen_removal_energy": {"about": "The energy to take the kicked atoms far away with every atom frozen, theirs and the slab's, as single points on the r²SCAN structure. The slab and the free atoms are each neutral, and each the lowest that a few starting spins led to. The other methods start from r²SCAN's electronic states, and only rVV10 has long-range dispersion. Nothing relaxes, so it's more than a desorption energy.", "eV": {"r²SCAN": 6.24, "r²SCAN+rVV10": 6.36, "PBEsol": 7.15, "RPBE": 5.99}, "the_methods": "agree that it costs energy", "spread_eV": 1.16, "spread_%_of_r²SCAN's": 18.6, "moments_in_r²SCAN_μB": {"free N": 3, "the slab that is left": 0.14}}, "trials_in_r²SCAN": [{"kick_eV": 6.24, "outcome": "the N turned back", "after_fs": 116, "steps_calculated": 55, "highest_rise_Å": 2.14, "gained_by_changes_of_spin_state_eV": 0.03, "drift_of_the_total_energy_%_of_the_kick": -0.1}, {"kick_eV": 6.583, "outcome": "N leaves", "after_fs": 71, "steps_calculated": 41, "highest_rise_Å": 2.65, "kinetic_energy_along_the_normal_eV": 0.27, "binding_that_remains_eV": 0.09, "spare_eV": 0.16, "gained_by_changes_of_spin_state_eV": 0.04, "drift_of_the_total_energy_%_of_the_kick": 0.4}, {"kick_eV": 9.029, "outcome": "N leaves", "after_fs": 34, "steps_calculated": 34, "highest_rise_Å": 2.58, "kinetic_energy_along_the_normal_eV": 2.81, "binding_that_remains_eV": 0.1, "spare_eV": 2.69, "gained_by_changes_of_spin_state_eV": 0.05, "drift_of_the_total_energy_%_of_the_kick": 0.3}], "the_slowest_flight_that_left": {"about": "In r²SCAN, after the kick of 6.583 eV. The rise, the kinetic energy and the pull are along the normal, for the centre of mass of the kicked atoms with any ligands that hung on them, less any that have broken away. Their moment is that within the PAW spheres, which hold only part of it.", "columns": ["fs", "rise_Å", "kinetic_energy_eV", "the_cell's_potential_energy_eV", "pull_back_eV_per_Å", "moment_μB"], "rows": [[5.9, 0.53, 4.86, 1.72, 5.37, 0.0], [13.69, 1.05, 2.05, 4.46, 4.03, 1.02], [26.27, 1.57, 0.81, 5.61, 1.23, 1.64], [42.99, 2.05, 0.44, 5.95, 0.45, 1.81], [65.45, 2.54, 0.29, 6.06, 0.19, 1.89]], "hardest_pull_eV_per_Å": 5.79, "at_a_rise_of_Å": 0.88, "as_N_comes_clear": {"angle_from_the_normal_deg": 4, "kinetic_energy_of_its_sideways_motion_eV": 0.0, "kinetic_energy_of_the_slab_eV": 0.25, "largest_move_of_an_atom_of_the_slab_Å": 0.15}}, "least_energy_of_a_particle_that_could_give_the_kick": {"about": "By the kinematics of one elastic head-on collision, from the r²SCAN threshold. They hold only for one direct hit from behind the atom, as by an electron that has crossed a thin foil, and aren't thresholds for a plasma's ions.", "an_ion_eV": {"He": 9.27, "Ne": 6.63, "Ar": 8.34, "Kr": 13.1, "Xe": 18.4}, "an_electron_keV": 39.4}, "tests_of_the_method": {"The frozen removal energy in r²SCAN on a shifted 4×4 mesh": {"eV": 6.28, "difference_eV": 0.04, "difference_%": 0.7}, "The frozen removal energy in r²SCAN with harder or semicore PAW files at 600 eV": {"eV": 6.31, "difference_eV": 0.08, "difference_%": 1.3}}, "structure": {"about": "In Å, with atoms counted from 0.", "cell": [[9.343, 0.0, 0.0], [-4.671, 8.091, 0.0], [0.0, 0.0, 23.5]], "symbols": ["Ru", "Ru", "Ru", "Ru", "Ru", "Ru", "Ru", "Ru", "Ru", "Ru", "Ru", "Ru", "Ru", "Ru", "Ru", "Ru", "Ru", "Ru", "Ru", "Ru", "Ru", "Ru", "Ru", "Ru", "Ru", "Ru", "Ru", "Ru", "Ru", "Ru", "Ru", "Ru", "Ru", "Ru", "Ru", "Ru", "Ru", "Ru", "Ru", "Ru", "Ru", "Ru", "Ru", "Ru", "Ru", "Ru", "Ru", "Ru", "Ru", "Ru", "Ru", "Ru", "Ru", "Ru", "Ru", "Ru", "Ru", "Ru", "Ru", "Ru", "N"], "positions": [[-1.557, 5.394, 2.0], [3.114, 0.0, 2.0], [0.779, 1.348, 2.0], [0.779, 4.045, 2.0], [0.779, 6.742, 2.0], [3.114, 2.697, 2.0], [3.114, 5.394, 2.0], [7.786, 0.0, 2.0], [5.45, 1.348, 2.0], [5.45, 4.045, 2.0], [-3.893, 6.742, 2.0], [-1.557, 2.697, 2.0], [-0.779, 4.045, 4.126], [-0.779, 6.742, 4.126], [1.557, 0.0, 4.126], [1.557, 2.697, 4.126], [1.557, 5.394, 4.126], [3.893, 1.348, 4.126], [3.893, 4.045, 4.126], [3.893, 6.742, 4.126], [6.228, 0.0, 4.126], [6.228, 2.697, 4.126], [-3.114, 5.394, 4.126], [-0.779, 1.348, 4.126], [-1.56, 5.386, 6.239], [3.111, -0.014, 6.256], [0.777, 1.345, 6.253], [0.774, 4.037, 6.252], [0.772, 6.738, 6.251], [3.109, 2.69, 6.239], [3.113, 5.386, 6.252], [7.782, -0.007, 6.24], [5.45, 1.338, 6.26], [5.439, 4.036, 6.256], [-3.902, 6.737, 6.26], [-1.559, 2.694, 6.254], [-0.768, 4.047, 8.412], [-0.77, 6.747, 8.418], [1.559, 0.009, 8.396], [1.553, 2.707, 8.412], [1.56, 5.398, 8.342], [3.895, 1.347, 8.397], [3.892, 4.055, 8.418], [3.889, 6.737, 8.412], [6.226, -0.007, 8.412], [6.235, 2.704, 8.396], [-3.116, 5.396, 8.397], [-0.773, 1.358, 8.395], [-1.634, 5.384, 10.445], [3.136, 0.004, 10.467], [0.763, 1.366, 10.468], [0.728, 3.958, 10.526], [0.735, 6.82, 10.524], [3.144, 2.625, 10.444], [3.203, 5.396, 10.524], [7.826, 0.071, 10.447], [5.437, 1.326, 10.461], [5.443, 4.066, 10.467], [-3.906, 6.72, 10.461], [-1.535, 2.692, 10.469], [1.557, 5.393, 11.512]], "held_atoms": [0, 1, 2, 3, 4, 5, 6, 7, 8, 9, 10, 11, 12, 13, 14, 15, 16, 17, 18, 19, 20, 21, 22, 23], "kicked_atoms": [60], "direction_of_the_kick": [0, 0, 1], "moves_of_over_0.2_Å_by_the_end_of_the_trial_at_6.583_eV": {"N 60": [0.04, 0.06, 2.65]}}, "run_times": ["r²SCAN relaxation in VASP (61 atoms): 797 s on 32 vCPUs (AMD EPYC).", "single point in VASP (r²SCAN), 8 runs (60 to 61 atoms): 354 to 1,191 s each on 32 vCPUs (AMD EPYC, Intel Xeon).", "single points of a free atom or molecule in VASP, in several spin states (r²SCAN), 2 runs (1 atoms): 18 to 43 s each on 16 vCPUs (AMD EPYC, Intel Xeon).", "a leg of a r²SCAN trajectory in VASP, 6 runs (61 atoms): 2,464 to 4,660 s each on 32 vCPUs (AMD EPYC, Intel Xeon).", "single points in VASP (r²SCAN, r²SCAN+rVV10, PBEsol, RPBE), 2 runs (60 to 61 atoms): 326 to 418 s each on 32 vCPUs (AMD EPYC, Intel Xeon).", "single points of a free atom or molecule in VASP, in several spin states (r²SCAN, r²SCAN+rVV10, PBEsol, RPBE) (1 atoms): 28 s on 16 vCPUs (AMD EPYC).", "r²SCAN single point in VASP, with Bader's charges by critic2 (61 atoms): 263 s on 32 vCPUs (AMD EPYC)."]}